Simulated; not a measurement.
{"material": "amorphous La₇₆Zr₂₄ oxide", "family": "amorphous high-κ oxides", "design": {"base": "La", "second": "Zr", "second_percent": 24, "third": null, "third_percent": 0, "fourth": null, "fourth_percent": 0, "nitrogen": 0}, "nominal_atomic_percent": {"La": 29.01, "O": 61.83, "Zr": 9.16}, "method": "One cell of this glass, which learned potentials quenched from the melt and DFT then relaxed. One cell's values scatter about the glass's. Springs kept the hot anions from pairing. So fast a quench leaves more disorder than a real glass has, and the composition may really crystallise or unmix. VASP then calculated the cells in r²SCAN+rVV10 at one k-point, without spin. A cell counts as relaxed if no force is over 0.15 eV/Å. A learned potential proposes how the ions follow a strain or a field, and directions in which it slides are pinned. That can leave one cell's modulus a fifth too high. The moduli are Voigt's averages, an upper bound. Neighbours are counted within 1.32 times the cation's usual distance to its three nearest anions, and their means are over the cations. The mean bond length averages each kind of bond's median. The formation energy is from the elements' crystals and molecules, whose runs had their own cutoff and k-meshes, with no correction. The electrons' responses are plain r²SCAN's. The spectrum is of independent electrons on a finer mesh, with the empty bands raised by HSE06's shift. Tauc's line is fitted where α is 30,000 to 200,000 per cm, and no gap is given where it ends well below the cells' lowest transitions. The index is at 633 nm, from ε∞ in a finite field, with that spectrum's dispersion.", "check_against_measurements": {"summary": "Against measurements on dense films and bulk glasses of oxides and oxynitrides, this method's mean error, and its root-mean-square error in a change, were: density 1% low and 5% (45 cases); Young's modulus 18% low and 21% (29 cases); index 1% high and 3% (34 cases); dielectric constant κ 3% low and 37% (76 cases); Tauc gap 13% low and 23% (31 cases, and 1 with no value). Over amorphous materials of all sorts, they were 1% high and 2% for 50 bond lengths, and 1% high and 13% for 53 coordination numbers. No formation energy or thermal conductivity was compared.", "properties": {"density": {"bar": "met", "least_change_taken_as_resolved": "12%"}, "Young's modulus": {"bar": "missed, with an error in a change of 21% (23% among films), against a bar of 11% and 64% for predicting no change", "least_change_taken_as_resolved": "26%"}, "refractive index": {"bar": "missed, with an error in a change of 4.1% among films, against a bar of 3.5% and 19% for predicting no change", "least_change_taken_as_resolved": "7%"}, "dielectric constant κ": {"bar": "missed, with an error in a change of 37% (45% among films), against a bar of 15% and 90% for predicting no change", "least_change_taken_as_resolved": "57%"}, "Tauc gap": {"bar": "missed, with an error in a change of 23%, against a bar of 9% and 39% for predicting no change", "least_change_taken_as_resolved": "26%"}, "mean bond length": {"bar": "missed, with an error in a change of 2.7% among films, against a bar of 2% and 22% for predicting no change", "least_change_taken_as_resolved": "4%"}, "mean coordination number": {"bar": "missed, with an error in a change of 13% (15% among films), against a bar of 10% and 69% for predicting no change", "least_change_taken_as_resolved": "17%"}}}, "known_limit": "In the comparison with measurements, five of nine films with much La or Zr had a calculated κ of 1.6 to 1.8 times the measured one, though two of LaLuO₃ had a third too little. So a rise in κ that comes from adding either may not be real.", "atoms_in_the_cell": {"La": 28, "O": 60, "Zr": 9}, "density_g_per_cm3": 6.074, "youngs_modulus_gpa": 77.44, "mean_coordination": 6.649, "mean_bond_length_angstrom": 2.415, "formation_energy_ev_per_atom": -3.677, "static_dielectric_constant": 28.369, "refractive_index": 2.099, "tauc_gap_ev": 5.105, "bulk_modulus_gpa": 84.796, "shear_modulus_gpa": 28.729, "electronic_dielectric_constant": 4.264, "hse06_gap_between_levels_at_gamma_ev": 4.92, "failures": [], "structure_from_the_learned_potential": {"cubic_cell_side_angstrom": 11.607, "positions_angstrom": {"La": [[3.503, 6.645, 10.54], [3.53, 1.188, 1.728], [6.964, 9.34, 6.028], [1.369, 10.538, 3.77], [6.584, 7.125, 1.132], [5.845, 10.847, 9.049], [6.098, 2.711, 7.396], [1.694, 4.076, 0.945], [0.781, 7.168, 5.666], [0.287, 11.238, 0.138], [6.938, 5.734, 4.932], [7.527, 3.455, 2.427], [2.647, 1.956, 9.517], [7.291, 0.677, 4.625], [3.79, 0.041, 6.243], [1.128, 9.388, 8.91], [9.339, 10.005, 9.233], [9.097, 3.016, 10.512], [7.234, 6.568, 8.671], [9.636, 4.152, 6.352], [3.382, 4.956, 7.168], [7.341, 0.2, 0.818], [0.064, 5.702, 9.164], [1.2, 7.792, 1.64], [1.408, 2.69, 4.891], [4.827, 9.522, 2.828], [9.416, 9.176, 2.74], [3.597, 6.148, 3.671]], "O": [[7.975, 7.756, 10.939], [8.989, 6.782, 1.86], [6.864, 2.988, 4.925], [11.407, 5.923, 0.753], [4.987, 9.726, 7.062], [9.604, 3.667, 1.283], [2.745, 0.714, 4.012], [2.774, 6.091, 1.292], [6.918, 2.589, 0.37], [10.814, 2.337, 5.805], [10.375, 2.898, 8.496], [9.924, 1.086, 0.237], [4.294, 0.834, 8.427], [3.108, 3.424, 3.041], [8.742, 10.284, 4.76], [3.308, 7.084, 5.923], [5.698, 4.806, 2.88], [7.265, 9.691, 1.987], [8.681, 1.385, 2.755], [0.005, 3.455, 2.922], [2.296, 9.594, 6.934], [10.689, 8.929, 0.828], [7.771, 11.37, 10.276], [4.885, 6.637, 8.345], [4.039, 2.443, 5.883], [0.998, 1.738, 0.905], [7.047, 3.143, 9.466], [7.51, 4.694, 7.178], [4.637, 8.294, 0.617], [11.086, 5.775, 6.963], [9.575, 11.494, 7.287], [7.516, 7.256, 6.444], [2.051, 7.067, 8.428], [1.943, 8.485, 11.141], [4.847, 4.898, 5.401], [0.366, 11.511, 5.822], [3.973, 9.113, 9.514], [4.988, 11.233, 0.415], [1.86, 4.646, 10.249], [7.446, 9.201, 8.325], [5.714, 5.533, 11.106], [2.669, 8.4, 3.459], [11.18, 11.482, 2.517], [10.921, 8.935, 7.309], [2.334, 11.326, 10.472], [11.239, 9.017, 4.387], [10.875, 7.898, 9.873], [5.735, 7.558, 3.593], [2.439, 10.492, 1.543], [5.465, 10.783, 4.569], [0.22, 6.385, 3.461], [11.417, 11.463, 9.269], [3.822, 2.772, 11.603], [4.42, 3.608, 8.977], [6.54, 0.476, 6.85], [5.619, 1.678, 2.911], [9.052, 4.846, 4.011], [9.5, 5.424, 10.225], [1.88, 4.863, 5.434], [1.521, 1.946, 7.464]], "Zr": [[5.535, 3.577, 10.751], [11.191, 1.267, 7.558], [10.459, 5.237, 2.577], [10.566, 1.824, 2.022], [10.467, 10.247, 5.931], [3.501, 9.901, 11.372], [9.818, 7.12, 11.441], [4.819, 3.154, 4.156], [3.754, 8.228, 7.487]]}}, "structure_relaxed_by_dft": {"cubic_cell_side_angstrom": 11.573, "positions_angstrom": {"La": [[3.514, 6.586, 10.499], [3.51, 1.156, 1.703], [6.952, 9.173, 5.928], [1.359, 10.507, 3.743], [6.591, 7.114, 1.139], [5.869, 10.829, 8.942], [6.036, 2.732, 7.37], [1.691, 4.058, 0.955], [0.771, 7.21, 5.657], [0.286, 11.207, 0.116], [6.894, 5.689, 4.972], [7.492, 3.436, 2.427], [2.612, 1.945, 9.493], [7.296, 0.682, 4.652], [3.785, 0.012, 6.208], [1.14, 9.368, 8.884], [9.321, 9.964, 9.189], [9.029, 3.015, 10.471], [7.295, 6.57, 8.673], [9.605, 4.209, 6.342], [3.254, 4.898, 7.16], [7.301, 0.174, 0.822], [0.047, 5.654, 9.164], [1.212, 7.772, 1.614], [1.373, 2.654, 4.872], [4.815, 9.486, 2.85], [9.419, 9.168, 2.739], [3.565, 6.112, 3.696]], "O": [[7.946, 7.764, 10.891], [8.961, 6.793, 1.835], [6.84, 2.991, 4.923], [11.362, 5.903, 0.704], [5.0, 9.636, 6.991], [9.565, 3.661, 1.252], [2.761, 0.682, 3.973], [2.766, 6.06, 1.297], [6.874, 2.572, 0.392], [10.697, 2.344, 5.796], [10.377, 2.972, 8.515], [9.893, 1.092, 0.205], [4.23, 0.824, 8.386], [3.097, 3.394, 3.015], [8.718, 10.268, 4.769], [3.254, 7.04, 5.91], [5.662, 4.803, 2.908], [7.249, 9.628, 2.0], [8.648, 1.369, 2.743], [11.562, 3.458, 2.903], [2.29, 9.547, 6.899], [10.667, 8.944, 0.799], [7.735, 11.259, 10.262], [4.911, 6.627, 8.297], [3.979, 2.408, 5.843], [1.003, 1.722, 0.92], [6.967, 2.93, 9.453], [7.495, 4.646, 7.254], [4.626, 8.247, 0.646], [11.126, 5.758, 6.961], [9.55, 11.527, 7.281], [7.792, 7.172, 6.384], [2.052, 7.037, 8.417], [1.962, 8.432, 11.077], [4.807, 4.841, 5.452], [0.414, 11.554, 5.812], [3.978, 9.108, 9.465], [4.98, 11.163, 0.461], [1.862, 4.62, 10.208], [7.457, 9.139, 8.254], [5.75, 5.499, 11.065], [2.643, 8.36, 3.471], [11.117, 11.439, 2.511], [10.903, 8.959, 7.281], [2.36, 11.307, 10.478], [11.205, 9.036, 4.399], [10.819, 7.918, 9.824], [5.766, 7.569, 3.746], [2.407, 10.406, 1.523], [5.471, 10.76, 4.547], [0.17, 6.418, 3.433], [11.458, 11.503, 9.212], [3.793, 2.757, 11.567], [4.381, 3.638, 8.965], [6.491, 0.482, 6.842], [5.593, 1.669, 2.908], [8.996, 4.844, 3.972], [9.393, 5.457, 10.144], [1.865, 4.833, 5.335], [1.49, 2.136, 7.443]], "Zr": [[5.504, 3.541, 10.724], [11.159, 1.34, 7.562], [10.409, 5.238, 2.553], [10.523, 1.816, 1.996], [10.453, 10.295, 5.931], [3.518, 9.851, 11.328], [9.788, 7.129, 11.393], [4.785, 3.127, 4.136], [3.75, 8.172, 7.469]]}}, "run_times": ["melt and quench on the learned potential PET-MAD-S 1.6 (with VASP's single points, to correct its pressure), 6 runs (97 to 102 atoms): 4,184 to 13,406 s each on 4 vCPUs (AMD EPYC, Intel Xeon).", "r²SCAN+rVV10 relaxation in VASP, 6 runs (97 to 102 atoms): 330 to 1,332 s each on 16 vCPUs (AMD EPYC, Intel Xeon).", "r²SCAN response to a field in VASP, 4 runs (97 to 102 atoms): 2,437 to 3,925 s each on 16 vCPUs (AMD EPYC, Intel Xeon).", "r²SCAN+rVV10 force constants in VASP, 4 runs (97 to 102 atoms): 724 to 4,516 s each on 16 vCPUs (AMD EPYC).", "r²SCAN+rVV10 elastic constants in VASP, 6 runs (97 to 102 atoms): 1,699 to 5,155 s each on 16 vCPUs (AMD EPYC).", "HSE06 levels in VASP, 4 runs (97 to 102 atoms): 202 to 811 s each on 16 vCPUs (AMD EPYC).", "r²SCAN optical spectrum in VASP, 4 runs (97 to 102 atoms): 666 to 2,130 s each on 16 vCPUs (AMD EPYC, Intel Xeon)."]}